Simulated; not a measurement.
{"reaction": "MnF → Mn + F", "what": "Loss of F from manganese monofluoride as a radical, in the gas", "about": "Each species is calculated as one uncharged molecule in vacuum, in its lowest form found, whatever its form in a real solid, liquid or vapour. Molecules are chosen to fill series, and some have never been made.", "series": ["Loss of F from MF as a radical, in the gas", "Loss of X from MnX as a radical, in the gas", "Loss of F from MnFₙ as a radical, in the gas"], "method": {"program": "The DFT code, in Gaussian basis sets, with all electrons and scalar relativity (X2C).", "structures": "Shapes, conformers and spins were searched with the learned potential OrbMol-v2. The lowest few of each spin were then relaxed in PBE0-D3(BJ), which also gave the harmonic vibrations. That used x2c-TZVPPall on C and H, and the energies' basis on other atoms.", "energies": "Single points on those structures, each with a search for lower electronic states, in x2c-TZVPPall (quadruple zeta from K on) with added diffuse functions, and with no counterpoise correction. Open shells are unrestricted, and so is a singlet where that lowers it. Each species has the spin that is lowest in ωB97M-V, which is the main method. ωB97M(2) is a double hybrid. Its second-order term can fail badly for a partly filled d shell, above all in the first row.", "CCSD(T)": "On restricted Hartree–Fock orbitals, in x2c-TZVPPall, plus MP2's change on going to x2c-QZVPPall with added diffuse functions. Hf to Hg instead have cc-pwCVTZ-PP and cc-pwCVQZ-PP, with core potentials. The valence is correlated, with any shells just under it, and the rest is frozen. It isn't extrapolated to a complete basis.", "thermal_terms": "An ideal gas at 1 bar, of rigid rotors with PBE0-D3(BJ)'s unscaled harmonic vibrations. The entropy of modes under about 100 cm⁻¹ is damped by Grimme's formula. Only one conformer counts, so entropies and free energies of floppy molecules are rough. All the methods share these terms, and the spin–orbit shift.", "charges_and_bond_orders": "Intrinsic charges and spin populations come from the DFT code's own form of intrinsic atomic orbitals, and bond orders are Wiberg–Mayer indices in similar orbitals.", "spin_orbit_coupling": "Only degenerate radicals' first-order lowering is counted, from their PBE0 orbitals, or for a free atom from the DFT code's built-in PBE atom."}, "check_against_measurements": "On 30 measured transition metals' bond enthalpies (nearly all to F, Cl or methyl, and none of them to Zr or Hf), ωB97M-V is off by a mean of 18 kJ/mol (4.8%), and passes the marks that were set beforehand. Its changes between like molecules are 23% off, and 47 of the 49 clear ones have the right sign. The other methods' mean errors are PBE0-D3(BJ) 3.7%, r²SCAN-D4 6.2%, ωB97M(2) 5.3%, CCSD(T) 3.8% on 25. CCSD(T)'s leaves out 1 case with a free Cu atom or opposed spins, withheld by a rule made after this check showed that such values can be far off.", "check_of_the_search": "Of 139 random reactions that were searched again, with 2.5 times the effort and other random starts, 0 of 263 species and 2 of 32 saddles came out over 4 kJ/mol lower. The largest fall in a barrier was 41 kJ/mol (13%). The reaction enthalpies moved by a mean of 0.1 kJ/mol (0.04%). That leaves out 1 whose repeat hadn't ended.", "products_less_reactants": {"enthalpy_at_298_K_kJ_per_mol": {"ωB97M-V": 429.9, "PBE0-D3(BJ)": 462.3, "r²SCAN-D4": 502.6, "ωB97M(2)": 450.2, "CCSD(T)": 441.5}, "agreement": "The 5 values agree on its sign. They span 73 kJ/mol, or 17% of ωB97M-V's.", "its_parts_kJ_per_mol": {"ωB97M-V electronic energy": 431.6, "spin–orbit shift": -1.7, "PBE0-D3(BJ) zero-point energy": -3.7, "heating to 298 K": 3.6}, "PBE0-D3(BJ)_entropy_at_298_K_J_per_mol_K": 91, "ωB97M-V_Gibbs_energy_at_1_bar_kJ_per_mol": {"298 K": 403, "500 K": 384, "700 K": 365}, "D3(BJ)_dispersion's_part_of_PBE0's_value_kJ_per_mol": 1.0}, "the_broken_bond_in_PBE0-D3(BJ)": {"ligand": "F", "distances_Å": {"Mn–F": 1.83}, "bond_order": 0.45, "relaxed_force_constant_N_per_m": 317, "ligand's_intrinsic_charge_e": -0.81, "ligand's_Bader_charge_e": -0.78, "electronic_energy_to_part_the_unrelaxed_fragments_kJ_per_mol": 463, "their_relaxation_afterwards_kJ_per_mol": {"the rest": 0, "the ligand": 0}}, "ceilings_on_the_rate": {"method": "A rough ceiling, as no path was searched: the equilibrium constant, times the rate at which the two products would rejoin if every collision of hard spheres 5 Å across did so, and at most kT/h. A barrier to rejoining, a change of spin or the need to line up makes the real rate lower, perhaps by powers of ten. It's the forward rate alone, in the high-pressure limit, so a small molecule at a reactor's pressure can be far slower, and a surface far faster. The rates aren't checked against measurements, and an error of 10 kJ/mol changes one 8-fold at 300 °C. The methods share their entropies, whose error can be tenfold too, and isn't in the spread.", "200 °C": {"log10_of_the_rate_per_s": {"ωB97M-V": -32.7, "PBE0-D3(BJ)": -36.2, "r²SCAN-D4": -40.7, "ωB97M(2)": -34.9, "CCSD(T)": -33.9}, "spread_across_methods_in_powers_of_ten": 8.0, "in_ωB97M-V": {"set_by": "the products' parting", "ΔH_kJ_per_mol": 431, "log10_of_the_prefactor_of_exp(−ΔH/RT)_per_s": 15.0}}, "300 °C": {"log10_of_the_rate_per_s": {"ωB97M-V": -24.4, "PBE0-D3(BJ)": -27.3, "r²SCAN-D4": -31.0, "ωB97M(2)": -26.2, "CCSD(T)": -25.4}, "spread_across_methods_in_powers_of_ten": 6.6, "in_ωB97M-V": {"set_by": "the products' parting", "ΔH_kJ_per_mol": 432, "log10_of_the_prefactor_of_exp(−ΔH/RT)_per_s": 15.0}}, "400 °C": {"log10_of_the_rate_per_s": {"ωB97M-V": -18.6, "PBE0-D3(BJ)": -21.1, "r²SCAN-D4": -24.2, "ωB97M(2)": -20.1, "CCSD(T)": -19.5}, "spread_across_methods_in_powers_of_ten": 5.6, "in_ωB97M-V": {"set_by": "the products' parting", "ΔH_kJ_per_mol": 433, "log10_of_the_prefactor_of_exp(−ΔH/RT)_per_s": 15.0}}}, "species": [{"species": "MnF", "name": "manganese monofluoride", "formula": "FMn", "spin": "septet", "⟨S²⟩_in_ωB97M-V": 12.002, "spins_tried": ["singlet", "triplet", "quintet", "septet"], "electronic_energies_of_other_low_spins_over_this_one_kJ_per_mol": {"broken-symmetry quintet (a mixture of spins, with ⟨S²⟩ = 6.76 in ωB97M-V)": {"ωB97M-V": 22.9, "PBE0-D3(BJ)": 64.5, "r²SCAN-D4": 78.7, "ωB97M(2)": 51.4}}, "starts_relaxed": {"by the learned potential": 32, "by DFT, until clearly higher": 4}, "in_PBE0-D3(BJ)": {"bonds_to_the_centre": [{"ligand": "F", "count": 1, "distances_Å": {"Mn–F": 1.83}, "bond_order": 0.45, "relaxed_force_constant_N_per_m": 317, "ligand's_intrinsic_charge_e": -0.81}], "centre's_charge_e": {"intrinsic": 0.81, "Bader": 0.78}, "centre's_intrinsic_spin_population": 5.81, "dipole_moment_D": 2.53, "highest_filled_level_eV": -5.8, "orbital_gap_eV": 3.56, "zero_point_energy_kJ_per_mol": 3.7, "entropy_at_298_K_J_per_mol_K": 242, "strongest_harmonic_infrared_bands_[cm⁻¹,km/mol]": [[618, 141]], "atoms_Å": "Mn 0.000 0.000 0.000; F 0.526 0.506 1.678"}}, {"species": "Mn", "name": "manganese atom", "formula": "Mn", "spin": "sextet", "⟨S²⟩_in_ωB97M-V": 8.756, "spins_tried": ["doublet", "quartet", "sextet"], "in_PBE0-D3(BJ)": {"centre's_intrinsic_spin_population": 5.0, "dipole_moment_D": 0.0, "highest_filled_level_eV": -5.1, "orbital_gap_eV": 3.97, "zero_point_energy_kJ_per_mol": 0.0, "entropy_at_298_K_J_per_mol_K": 174, "atoms_Å": "Mn 0.000 0.000 0.000"}}, {"species": "F", "name": "fluorine atom", "formula": "F", "smiles": "[F]", "spin": "doublet", "⟨S²⟩_in_ωB97M-V": 0.752}], "run_times": ["search over shapes, conformers and spins, with the learned potential OrbMol-v2 (2 atoms): 13 s on 4 vCPUs (AMD EPYC).", "PBE0-D3(BJ) relaxations and vibrations, in the DFT code, 3 runs (1 to 2 atoms): 4 to 163 s each on 4 vCPUs (AMD EPYC).", "single points in four functionals, with PBE0's charges and bond orders, in the DFT code, 4 runs (1 to 2 atoms): 3 to 36 s each on 4 vCPUs (AMD EPYC).", "CCSD(T) in a triple-zeta basis, and MP2 in a quadruple-zeta one, in the DFT code, 3 runs (1 to 2 atoms): 4 to 13 s each on 4 vCPUs (AMD EPYC).", "PBE0-D3(BJ) single points of the two unrelaxed fragments, in the DFT code (1 atoms): 9 s on 4 vCPUs (AMD EPYC)."]}